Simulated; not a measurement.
{"formula": "EuAu2Si2", "space_group": "I4/mmm", "property": "Mössbauer parameters", "of": {"nucleus": "151Eu"}, "method": {"name": "r²SCAN", "program": "dft", "known_error": "In our tests its isomer shifts missed 26 measured ones by 1.3 mm/s on average, of a range of 14."}, "notes": ["The parameters are for atoms at rest. Velocities are for the γ ray of 21.54 keV. The coupling is eQVzz, for the ground level's tabulated quadrupole moment Q of +903 mb (Stone, IAEA, INDC(NDS)-0833, 2021).", "The isomer shift is against EuF₃, from the density at the nucleus by a straight line that is fitted to the measured shifts of 26 sites. It spreads the shifts of Eu(II) about half as widely again as they are measured. For Eu(III) it has held only in oxides and a fluoride. Beside Cl and Br, r²SCAN left that ion partly divalent, and its shift 4 mm/s too low. We haven't compared this nucleus's calculated couplings with measured ones.", "Spin–orbit coupling is left out, which can move the gradients at and beside Eu and Au. In our tests it moved some heavy elements' by next to nothing, and Bi's in Bi₂Se₃ by over half.", "The gradients are those of the magnetic state, whose order, uneven filling of the orbitals or slight distortion can give a site a gradient or an asymmetry that the structure's symmetry forbids.", "In a metal, Eu that is really trivalent or of intermediate valence can come out too nearly divalent, with a shift that is several mm/s too low.", "The remaining notes are on the crystal's structure and ground state.", "r²SCAN puts Eu's filled 4f levels too high, which narrows the gap of a compound of divalent Eu or closes it, and its volume can be 5% too small.", "r²SCAN can choose the wrong magnetic order in a metal."], "caution": "Some of these results are doubtful; see the notes after them.", "structure": {"cell": {"a": 4.353, "c": 10.139}, "sites": [["Eu", "2a", 0, 0, 0], ["Au", "4d", 0, 0.5, 0.25], ["Si", "4e", 0, 0, 0.385]], "relaxed_in": "r²SCAN", "starting_structure": "a measured one from the Crystallography Open Database"}, "values": {"sites": {"Eu": {"isomer_shift_mm_per_s": -9.4, "quadrupole_coupling_mm_per_s": 0.45, "Vzz_1e21_V_per_m2": 0.36, "asymmetry": 0.28, "Vzz_axis": "at 44° to its shortest bond (to Si)"}}}, "ground_state": {"method": "r²SCAN", "program": "dft", "energy_above_hull_meV_per_atom": 0, "magnetic_order": "antiferromagnetic"}, "notes_on_the_results": {"notes": ["At Eu, a coarser mesh of k-points changes the quadrupole coupling by 0.08 mm/s.", "No hyperfine field is given, since in our tests at Eu and Gd its contact part was 3 to 8 times the whole measured field.", "The remaining notes are on the crystal's structure and ground state.", "Spin–orbit coupling takes the ground state's density of states at the Fermi level from 0.47 to 0.58 per eV per atom."]}, "run_times": {"this_property": ["r²SCAN single point with electric field gradients, 2 runs (10 atoms, spin-polarised): 79 s (1,080 k-points) and 2.8 min (2,304 k-points) on 16 vCPUs (AMD EPYC)."]}}